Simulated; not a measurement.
{"formula": "ScTiCoRu", "space_group": "P4mm", "property": "Bader charges", "method": {"name": "r²SCAN, with Bader's analysis of the density", "program": "our DFT code", "known_error": "In our tests on over 100 crystals, our DFT code's and VASP's mean charges of an element differed by 0.01 e in the median, and by about 0.3 e at most, in perchlorates, where our DFT code's match a calculation with all the electrons."}, "notes": ["A Bader charge is not an oxidation state: in a salt it's usually smaller, and in an alloy it also counts how the atoms share the space.", "Our own script averages the atoms' charges, and gives any maximum of the density on a bond between two like atoms of a non-metal or metalloid to those atoms.", "Electrons between the atoms, as in an electride, count as an atom's unless the density has a maximum there.", "The remaining notes are on the crystal's structure and ground state.", "r²SCAN puts the magnetic metals Cr, Fe and Co too low in energy beside many of their compounds, so one that has been made can seem unstable, most of all where that element is among its competing phases.", "r²SCAN can give a metal moments that are too large, or that the real one lacks, and can choose the wrong order."], "caution": "The crystal's structure or ground state is in some doubt; see the notes after the results.", "structure": {"cell": {"a": 3.104, "c": 6.184}, "sites": [["Sc", "1a", 0, 0, 0], ["Ti", "1a", 0, 0, 0.4946], ["Co", "1b", 0.5, 0.5, 0.263], ["Ru", "1b", 0.5, 0.5, 0.7264]], "relaxed_in": "r²SCAN", "starting_structure": "a calculated one from the Alexandria database"}, "values": {"mean_charges_e": {"Sc": 1.47, "Ti": 1.38, "Co": -1.27, "Ru": -1.58}, "mean_basin_volumes_Å3": {"Sc": 10.2, "Ti": 9.7, "Co": 18.3, "Ru": 21.4}}, "ground_state": {"method": "r²SCAN", "program": "our DFT code", "energy_above_hull_meV_per_atom": 15, "magnetic_order": "antiferromagnetic", "kind_of_order_is_decided_in_this_method": false}, "notes_on_the_results": {"notes": ["The remaining notes are on the crystal's structure and ground state.", "The magnetic order is undecided, since the lowest states are too close to rank with confidence."]}, "run_times": {"this_property": ["Our DFT code, r²SCAN single point with Bader charges (8 atoms, 1,800 k-points, spin-polarised): 55 s on 16 vCPUs (AMD EPYC)."]}}